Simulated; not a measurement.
{"formula": "RbDyS2", "space_group": "R-3m", "property": "orbital make-up of the electronic states", "method": {"name": "r²SCAN+rVV10, with Löwdin's projections of the states", "program": "our DFT code", "known_error": "In our tests on 61 crystals, our DFT code and VASP agreed within 0.05 eV on a centre and 1 point on a share nine times in ten, but another choice of orbitals often changes a share by 10 to 60% of itself, and typically moves a centre by 0.1 eV, or by 0.3 for an early metal's d and 0.7 for a metal's p."}, "notes": ["Our DFT code projects the states on free atoms' orbitals, made orthogonal by Löwdin's method, and our own script averages over energy, so counts and shares are approximate.", "A shell's centre is the mean energy of the middle 80% of its filled states, over all its element's atoms, and its marks are the means around their 10% and 90% points. Its count includes its share of the bonds, so a formally empty shell has one too.", "Energies are from the valence-band top, and states are counted down to −17 eV. A shell may have gaps between its marks, so its centre is a mean and needn't be a level. Weight in a distant band can pull a mark far out, and the centre too.", "The shares of the highest filled and the lowest empty state are means over any states that are degenerate with them. Those within 0.3 eV can differ, since a flatter band nearby can outweigh that state.", "The rest of the states lies in shells that aren't named, such as most elements' outer s, or in no orbital, as between the atoms. Most metals' empty p shells aren't projected on, so their neighbours' counts and shares take in part of that weight.", "The d shell of Dy is wide enough to take in part of the neighbours' states, so its weight in the filled states can be too high.", "These states are calculated without spin–orbit coupling, which would split Rb 4p.", "The remaining notes are on the crystal's structure and ground state.", "Dy is calculated as trivalent, with its 4f electrons held in the core, so their moment and levels are left out. Its PAW file is pslibrary's, regenerated with an added f projector that was set by agreement with VASP.", "The gap in r²SCAN+rVV10 is usually too narrow, but the 4f levels that are left out, above all Pr's and Tb's, can really lie inside a wide gap, and make the real one narrower still."], "values": {"filled_shells": {"Rb 4p": {"electrons_per_atom": 6.0, "centre_eV": -10.15, "lower_mark_eV": -10.8, "upper_mark_eV": -9.9}, "Dy 5d": {"electrons_per_atom": 1.8, "centre_eV": null, "lower_mark_eV": null, "upper_mark_eV": -1.1}, "S 3p": {"electrons_per_atom": 4.9, "centre_eV": -1.44, "lower_mark_eV": -2.5, "upper_mark_eV": -0.5}}, "shares_within_0.3_eV_of_the_valence_band_top_percent": {"S 3p": 95, "Dy 5d": 2, "the rest": 3}, "shares_within_0.3_eV_of_the_conduction_band_bottom_percent": {"Dy 5d": 70, "S 3p": 8, "the rest": 22}, "shares_of_the_highest_filled_state_percent": {"S 3p": 99, "the rest": 1}, "shares_of_the_lowest_empty_state_percent": {"Dy 5d": 70, "S 3p": 6, "the rest": 23}}, "structure": {"cell": {"a": 4.036, "c": 22.828}, "sites": [["Rb", "3a", 0, 0, 0], ["Dy", "3b", 0, 0, 0.5], ["S", "6c", 0, 0, 0.2312]], "relaxed_in": "r²SCAN+rVV10", "starting_structure": "a measured one from the Crystallography Open Database"}, "ground_state": {"method": "r²SCAN+rVV10", "program": "our DFT code", "energy_above_hull_meV_per_atom": 0, "magnetic_order_without_4f_moments": "none"}, "notes_on_the_results": {"notes": ["Part of Dy 5d lies far down, among the s bands, which pull its lower mark down to −11.2 eV, and can pull its centre too, which comes out at −2.88 eV, so neither is given as a value.", "The highest energy at which Rb 4p holds most of the states is −9.58 eV, and the next band begins 6.35 eV above that."]}, "run_times": {"this_property": ["Our DFT code, r²SCAN+rVV10 single point with density of states (4 atoms, 7×7×7 k-mesh, 16×16×16 k-mesh for the density of states): 9 s on 16 vCPUs (AMD EPYC)."]}}